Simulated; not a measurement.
{"formula": "Ba5Se4S", "space_group": "Immm", "property": "point defect", "of": {"defect": "interstitial S"}, "method": {"name": "HSE06 supercell at one k-point, with the atoms held where r²SCAN+rVV10 left them after a search in PBEsol, and corrected for its size", "program": "VASP 6.6.1, with our DFT code for the band gap and the permittivities, and pydefect 0.10.1 for the correction"}, "notes": ["Charges from +2 to −2 were calculated, in a supercell of 50 atoms whose images lie 11.4 Å apart. There, at one mean-value k-point, away from Γ, VASP relaxed 16 defect structures with PBEsol, and then, with r²SCAN+rVV10, the best at each charge that the defect held. A relaxation stops, often at its first step in the second functional, once it is predicted to gain under 4 meV more in the first or 8 meV in the second, and that gain is counted. One that runs out of steps may have up to 50 meV left. The size correction (after Kumagai and Oba) uses a static permittivity of 12.1 to 12.5 by axis.", "VASP then ran HSE06 on six of the defect's structures and on the perfect cell, with the atoms held. Those are the states that were stable in r²SCAN or might become so, and the hybrid hasn't tested any other charge. The valence-band top is the perfect cell's highest level, moved by r²SCAN's step from its k-point to the true top, and the gap of 2.8 eV is HSE06's by our DFT code.", "Only its likeliest places were calculated, so a lower one may have been missed. Only the nearest neighbours are listed, so longer bonds may be left out.", "The remaining notes are on the crystal's structure and ground state.", "The gap in r²SCAN+rVV10 is typically 20 to 30% too narrow, by our tests."], "caution": "Some of these results are doubtful; see the notes after them.", "values": {"host_band_gap_eV": 2.84, "stable_charges": [2, 0, -2], "transition_levels": [{"charges": "+2/0", "above_valence_band_eV": 0.13, "below_conduction_band_eV": 2.71}, {"charges": "0/-2", "above_valence_band_eV": 2.53, "below_conduction_band_eV": 0.3}]}, "structure": {"cell": {"a": 4.64, "b": 6.57, "c": 23.216}, "sites": [["Ba", "2a", 0, 0, 0], ["Ba", "4i", 0, 0, 0.2007], ["Ba", "4i", 0, 0, 0.4036], ["Se", "4j", 0.5, 0, 0.0996], ["Se", "4j", 0.5, 0, 0.3016], ["S", "2d", 0.5, 0, 0.5]], "relaxed_in": "r²SCAN+rVV10", "starting_structure": "a calculated one from the Alexandria database"}, "ground_state": {"method": "r²SCAN+rVV10", "program": "our DFT code", "energy_above_hull_meV_per_atom": 4, "magnetic_order": "none"}, "notes_on_the_results": {"notes": ["As the Fermi level rises through the gap, the defect's charge goes from +2 to 0, then −2. (+2/0) lies 0.13 eV above the valence-band top and 2.71 eV below the conduction-band bottom. It takes more than one electron at once (negative U), and there the charge +1 lies 0.15 eV higher. (0/−2) lies 2.53 eV above the valence-band top and 0.30 eV below the conduction-band bottom. It takes more than one electron at once (negative U), and there the charge −1 lies 0.38 eV higher.", "Counting from the valence-band top, the study from r²SCAN+rVV10's energies, in the same gap, has (+2/0) at 0.19 eV; (0/−2) at 2.44 eV.", "At a charge of −2, it has 4 Ba at 2.83 Å, 2 Se at 3.24 Å and 2 S at 3.30 Å. At a charge of 0, it has 1 S at 2.08 Å, and one S atom has moved 1.0 Å away from it. At a charge of +2, it has 3 Se at 2.42 to 2.61 Å and 1 Ba at 2.86 Å.", "That near the valence-band top, and at so high a charge, (+2/0) may not lie in the gap at all, given the error of the correction for the cell's size.", "HSE06 often makes so wide a gap too narrow, by a few tenths of an eV or, in the widest, by over 2 eV, so levels may lie further from one edge or both than is given, and one just inside the true gap may be missed."], "on_the_method": {"known_error": "This sort of defect wasn't checked systematically, but donors' levels deeper than 0.1 eV were 0.3 eV from measured ones on average, and anion vacancies' 0.5 eV."}}, "run_times": {"this_property": ["Our DFT code, r²SCAN single point, 2 runs (10 atoms): 9 s (25 k-points) and 16 s (120 k-points) on 4 vCPUs (AMD EPYC).", "Our DFT code, r²SCAN single point with band energies, 2 runs (10 atoms, 25 k-points): 10 s (bands at 13 k-points) and 20 s (bands at 59 k-points) on 4 vCPUs (AMD EPYC).", "Our DFT code, HSE06 single point with band energies (10 atoms, 25 k-points, bands at 4 k-points): 1.9 min on 16 vCPUs (Intel Xeon).", "Our DFT code, r²SCAN single point with band energies (10 atoms, 64 k-points, bands at 4 k-points): 31 s on 4 vCPUs (Intel Xeon).", "Our DFT code, r²SCAN DFPT Γ-point phonons, permittivity and Born charges with their ground state (10 atoms, 40 k-points, further k-points of its own for the field's response): 61 s on 16 vCPUs (Intel Xeon).", "pydefect, finite-size charge corrections, 29 runs: 1 to 4 s each on 4 vCPUs, summing to 72 s.", "Its runs, timed or not, include those on the perfect crystal, and the semilocal search for the defect's structures."]}}